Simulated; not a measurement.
{"molecule": "In(C5Me5)", "what": "The cross section and rate for the ionisation of (pentamethylcyclopentadienyl)indium by electrons, with its polarisability, in the gas", "formula": "C10H15In", "ligands": {"C5Me5": "pentamethylcyclopentadienyl"}, "about": "Each species is calculated as one molecule in vacuum, in its lowest form found. Molecules are chosen to fill series, and some have never been made.", "series": ["The ions of M(C5Me5), in the gas", "The ions of InX, in the gas", "The ions of In(C5Me5)Meₙ, in the gas"], "method": {"structure": "The lowest form found of the neutral, a singlet, from starts that the learned potential OrbMol-v2 proposed. It was relaxed in ωB97X-D3(BJ), in PySCF.", "cross_section": "The binary-encounter-Bethe (BEB) model of Kim and Rudd (Phys. Rev. A 50, 3954), a formula with no fitted constant, on the binding and kinetic energies of Hartree–Fock orbitals from PySCF 2.15.1. Those are in def2-TZVP. The level with the largest share (100%) of the orbital that ωB97X-D3(BJ)'s ion lacks is moved to ωB97M-V's vertical ionisation energy, as is any that lies above that, and the others keep Hartree–Fock's energies, which are often too deep. The rates depend strongly on those levels, so they're rougher than the peak. It's the total over all the ions that a collision gives, but leaves out excitation followed by autoionisation. Orbitals of like energies are listed together. Atoms beyond Ne have that basis uncontracted, and SBKJC core potentials, after Huo and Kim (Chem. Phys. Lett. 319, 576). Ionisation from those cores is left out.", "on_G₀W₀'s_levels": "The same sum, on ωB97X-D3(BJ)'s orbitals in that basis, with their binding energies from PySCF's G₀W₀ (density-fitted, by analytic continuation), and with no level moved. Each estimates a band of the photoelectron spectrum, without spin–orbit coupling, though beyond about 20 eV a real band often breaks up into satellites. Levels that DFT puts deeper than 40 eV only keep DFT's energies, and are marked so. A level's make-up is Löwdin's, in the free atoms' orbitals.", "dipole_and_polarisability": "ωB97M-V without its VV10 term, in PySCF, with all electrons in x2c-TZVPPall and diffuse functions. The polarisability is the electronic part alone, from the dipole in small static fields."}, "checks_against_measurements": ["On 13 measured peak cross sections of main-group molecules (etchants, CO2 and halides of Si, Ga, Ge and Sn), BEB on Hartree–Fock's levels is off by a mean of 1.54 Å² (20.6%), and it misses the limits that were set beforehand (20% in values, 50% in their differences, and 85% of those with the right sign). Its mean signed error is -9.8%, and its largest is 3.71 Å². Its differences between related molecules are 38% off, and 10 of the 11 that are clearly not zero have the right sign. On those 13, BEB on G₀W₀'s levels is off by 22.7%, and misses the limits too. On 7 more (alcohols, oxides of nitrogen and C2H2), which are too few to judge, the two are off by 12.5% and 20.6%, or 16.1% and 19.5% with a rough value for SiMe4.", "The rates, and the cross sections away from the peak, aren't checked.", "On 240 measured photoelectron bands up to 20 eV, of 50 small closed-shell molecules with no metal (matched in order), G₀W₀ is off by a mean of 0.24 eV (1.6%) and at most 1.0 eV, which passes the limit of 3% that was set beforehand. On 58 measured first bands of closed shells, many with heavy atoms, G₀W₀ is off by a mean of 0.15 eV (1.3%) and at most 0.5 eV, which passes the limit of 3% that was set beforehand. Radicals' aren't checked.", "On 16 measured polarisabilities (of hydrides, halides, three metallocenes and OsO4), ωB97M-V is off by a mean of 0.31 Å³ (3.6%), which passes the limit of 6% that was set beforehand, as do its trends. It had no case like this one, so this counts as unchecked."], "vertical_ionisation_energy_eV": {"ωB97M-V": 7.34, "PBE0-D3(BJ)": 7.27, "r²SCAN-D4": 7.22, "B2GP-PLYP-D3(BJ)": 7.4}, "Hartree–Fock_orbitals_[binding_eV,kinetic_eV,electrons]": [[7.7, 30.6, 4, "moved to the ionisation energy"], [8.0, 18.9, 2], [12.7, 38.4, 4], [13.3, 26.0, 2], [13.7, 39.1, 4], [14.2, 28.9, 2], [14.8, 27.2, 8], [15.5, 24.8, 4], [15.9, 30.2, 4], [16.8, 27.1, 4], [18.8, 34.4, 4], [22.7, 42.0, 4], [25.6, 46.2, 2], [26.2, 39.4, 4], [26.7, 116.5, 10], [28.3, 41.0, 4], [32.0, 37.6, 2], [96.2, 89.5, 6], [143.5, 59.8, 2], [305.4, 435.9, 20]], "BEB_cross_section_Å²": {"8 eV": 0.368, "10 eV": 2.12, "12 eV": 3.68, "15 eV": 6.12, "20 eV": 12.0, "30 eV": 20.5, "50 eV": 27.5, "70 eV": 28.8, "100 eV": 27.9, "200 eV": 22.0, "500 eV": 13.0, "1000 eV": 7.89}, "its_peak": {"eV": 72, "Å²": 28.8}, "BEB_rate_coefficient_for_Maxwellian_electrons_m³_per_s": {"kT = 2 eV": {"value": 2.1e-15, "with_the_methods'_highest_and_lowest_ionisation_energies": [2.1e-15, 2.3e-15]}, "kT = 3 eV": {"value": 1.1e-14, "with_the_methods'_highest_and_lowest_ionisation_energies": [1.1e-14, 1.1e-14]}, "kT = 5 eV": {"value": 5.2e-14, "with_the_methods'_highest_and_lowest_ionisation_energies": [5.1e-14, 5.3e-14]}, "kT = 10 eV": {"value": 2.2e-13, "with_the_methods'_highest_and_lowest_ionisation_energies": [2.2e-13, 2.2e-13]}}, "on_G₀W₀'s_levels": {"G₀W₀_levels_[binding_eV,kinetic_eV,electrons,make-up]": [[7.5, 32.5, 4, "81% C 2p"], [8.4, 21.9, 2, "70% In 5s"], [11.4, 39.2, 4, "82% C 2p"], [12.3, 26.6, 2, "56% C 2p, 27% H 1s"], [12.3, 40.4, 4, "87% C 2p"], [13.2, 29.7, 2, "60% C 2p, 39% H 1s"], [13.8, 27.7, 8, "61% C 2p, 36% H 1s"], [14.4, 25.2, 4, "64% C 2p, 31% H 1s"], [14.5, 31.5, 4, "65% C 2p, 25% H 1s"], [15.1, 23.2, 2, "76% C 2p"], [15.1, 32.0, 2, "76% C 2p"], [16.6, 34.2, 4, "71% C 2p"], [19.6, 43.9, 4, "41% C 2s, 35% C 2p"], [22.3, 76.8, 2, "47% In 4d, 21% C 2s"], [22.9, 59.0, 4, "39% C 2s, 26% In 4d"], [23.0, 99.8, 4, "74% In 4d"], [23.1, 77.6, 2, "51% In 4d, 20% C 2s"], [23.1, 116.1, 4, "94% In 4d"], [24.1, 39.9, 4, "57% C 2s, 22% C 2p"], [26.6, 38.1, 2, "68% C 2s, 21% C 2p"], [84.0, 89.8, 6, "100% In 4p", "DFT's"], [127.1, 60.5, 2, "99% In 4s", "DFT's"], [279.4, 435.5, 20, "99% C 1s", "DFT's"]], "BEB_cross_section_Å²": {"8 eV": 0.234, "10 eV": 1.68, "12 eV": 3.19, "15 eV": 6.56, "20 eV": 13.6, "30 eV": 23.3, "50 eV": 30.9, "70 eV": 32.2, "100 eV": 31.0, "200 eV": 24.4, "500 eV": 14.3, "1000 eV": 8.69}, "its_peak": {"eV": 70, "Å²": 32.2}, "BEB_rate_coefficient_for_Maxwellian_electrons_m³_per_s": {"kT = 2 eV": 1.9e-15, "kT = 3 eV": 1.1e-14, "kT = 5 eV": 5.5e-14, "kT = 10 eV": 2.5e-13}, "agreement": "Its first level, at 7.53 eV, is 2% above ωB97M-V's vertical ionisation energy without its spin–orbit shift. Its peak is 12% above that on Hartree–Fock's levels, and its rate at kT = 3 eV is 3% below theirs."}, "in_ωB97M-V": {"dipole_moment_D": 0.25, "mean_polarisability_Å³": 23.9}, "atoms_in_ωB97X-D3(BJ)_Å": "In 0.000 0.000 0.000; C 3.324 0.071 -1.339; C 2.231 -0.863 -0.894; C 2.084 -1.418 0.413; C 2.994 -1.171 1.585; C 0.982 -2.326 0.386; C 0.530 -3.200 1.524; C 0.449 -2.333 -0.939; C -0.662 -3.216 -1.439; C 1.221 -1.428 -1.730; C 1.064 -1.193 -3.208; H 4.207 -0.489 -1.693; H 2.996 0.718 -2.166; H 3.660 0.725 -0.520; H 2.465 -1.283 2.544; H 3.837 -1.884 1.592; H 3.425 -0.158 1.560; H 1.068 -4.164 1.523; H -0.545 -3.428 1.461; H 0.712 -2.726 2.500; H -0.270 -4.181 -1.804; H -1.393 -3.439 -0.647; H -1.209 -2.751 -2.273; H 1.388 -0.181 -3.496; H 0.018 -1.311 -3.531; H 1.669 -1.908 -3.792", "run_times": ["ωB97X-D3(BJ) relaxations of a neutral species, with its vibrations, and its single points in four functionals and with spin–orbit coupling, and its ions at that structure, its Hartree–Fock orbitals and its dipole in small fields, in PySCF (26 atoms): 1,222 s on 16 vCPUs (AMD EPYC).", "ωB97X-D3(BJ) single points of a neutral and its cation, with the neutral's Hartree–Fock orbitals and G0W0 levels, in PySCF (26 atoms): 411 s on 16 vCPUs (AMD EPYC)."]}